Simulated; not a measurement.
{"formula": "TiRhSn", "space_group": "Cm", "property": "refractive index and optical absorption", "method": {"name": "r²SCAN by independent particles, moved to HSE06's gap, without excitons, local fields, phonons or spin–orbit coupling", "program": "dft", "known_error": "In our tests on 54 crystals with direct gaps over 1.2 eV, it missed the refractive index measured below the gap by 3% on average, while Abbe numbers were about a quarter too high, and absorption near the edge was often only half the measured."}, "notes": ["The onsets share the error of HSE06's gap. In our tests on 13 compounds of Ru, Rh or Os without moments, to which it gave under 2.3 eV, HSE06's gap was always wider than the measured one, by 0.35 eV on average.", "Coordinates of k are in the reciprocal axes of the conventional cell.", "The remaining notes are on the crystal's structure and ground state.", "In an intermetallic compound, boride, carbide or silicide of a transition metal, the gap in r²SCAN can be too wide as well as too narrow."], "caution": "Some of these results are doubtful; see the notes after them.", "values": {"refractive_index_at_long_wavelengths": 4.71, "electronic_permittivity": 22.1, "refractive_index_at_589_nm": 5.1, "refractive_index_at_589_nm_by_polarisation": {"at 23° from c": 4.39, "at 53° from a": 5.3, "along b": 5.55}, "birefringence_at_long_wavelengths": 0.133, "birefringence_at_589_nm": 1.155, "abbe_number": null, "onset_of_direct_absorption_at_1_per_μm_eV": 1.12, "onset_above_band_gap_eV": 0.39, "onset_of_direct_absorption_at_10_per_μm_eV": 1.28, "direct_absorption_at_589_nm_per_μm": 57, "efficiency_of_an_ideal_solar_cell_0.5_μm_thick_by_direct_absorption_percent": 17.9}, "structure": {"cell": {"a": 7.623, "b": 4.558, "c": 7.379, "beta": 120.02}, "sites": [["Ti", "2a", 0, 0, 0], ["Ti", "2a", 0.0903, 0, 0.5103], ["Rh", "2a", 0.2863, 0, 0.9127], ["Rh", "2a", 0.3385, 0, 0.3526], ["Sn", "2a", 0.5549, 0, 0.7695], ["Sn", "2a", 0.6439, 0, 0.2819]], "relaxed_in": "r²SCAN", "starting_structure": "a calculated one from the Alexandria database"}, "ground_state": {"method": "r²SCAN", "program": "dft", "energy_above_hull_meV_per_atom": 9, "magnetic_order": "none"}, "notes_on_the_results": {"notes": ["Every transition is moved up by 0.36 eV, which makes the least direct gap 1.12 eV, as in HSE06. The band gap in HSE06 is 0.73 eV, and without phonons nothing is absorbed between the two.", "The transition across r²SCAN's least direct gap, at the zone-boundary point k = (0, 0, 0.5), is forbidden or nearly so: its Kane energy 2|p|²/m is under 0.01 eV. The first transition at that point whose mean Kane energy is 1 eV or more lies 1.71 eV higher.", "The polarisations' onsets lie close together: their spread, from where one reaches 1 per μm to where all do, is 0.07 eV.", "Up to 8 eV, the mean ε₂, smoothed, has peaks of 29 at 2.1 eV and 20 at 4.4 eV.", "Light of 589 nm lies above the direct gap, so the index there is the real part of a complex one, which we haven't tested and which can change fast with the wavelength. The mean index doesn't rise from 656 nm to 486, where it is 5.71 and 3.97, so it has no Abbe number.", "Sunlight (AM1.5G) offers 58.7 mA/cm² above the band gap of 0.73 eV, of which a film 500 nm thick on a mirror, with no reflection at its front, absorbs 43.5 by direct transitions. With only the radiative loss of a perfect absorber with that gap, a film's efficiency would be 17.9%. With so indirect a gap a real film also absorbs with a phonon's help, as silicon does, and could be far more efficient.", "Spin–orbit coupling, which is left out, narrows the least direct gap by 0.06 eV, and may move the onsets by as much.", "The remaining notes are on the crystal's structure and ground state.", "Learned potentials relaxed some other structures of this formula and put them higher, and DFT didn't calculate them, so one may still be lower."]}, "run_times": {"this_property": ["HSE06 single point with band energies (6 atoms, 135 k-points, bands at 12 k-points): 28 s on 16 vCPUs (AMD EPYC).", "r²SCAN single point with independent-particle optics, 2 runs (6 atoms, 320 k-points): 32 s (1 k-point for the optics, 29 empty bands) and 4.7 min (43 empty bands) on 4 vCPUs (AMD EPYC).", "Together these used 28 vCPU-minutes."]}}